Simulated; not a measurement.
{"formula": "Sb2O3", "space_group": "Fd-3m", "property": "relaxed structure and ground state", "method": {"name": "PBE", "program": "dft", "in_general": "The crystal is relaxed with density functional theory in a plane-wave PAW code, using PBE, a GGA functional, with spin. DFT starts from a learned potential's guess (PET-MAD or PET-OMat) where that lies near the starting structure, and from the starting structure too where the guess goes far. A few collinear magnetic orders are tried wherever a moment survives, and the relaxation keeps the starting symmetry unless such an order lowers it. All this is at 0 K, for perfectly ordered crystals, without zero-point energy, spin–orbit coupling, a Hubbard U or long-range dispersion forces."}, "values": {"volume_Å3_per_atom": 19.37, "density_g_per_cm3": 5.0, "formation_energy_eV_per_atom": -1.276, "band_gap_eV": 3.45, "least_direct_gap_eV": 3.59, "magnetic_order": "none"}, "structure": {"origin_choice": 2, "cell": {"a": 11.573}, "sites": [["Sb", "32e", 0.2364, 0.2364, 0.2364], ["O", "48f", 0.309, 0.125, 0.125]], "relaxed_in": "PBE", "starting_structure": "a measured one from the Crystallography Open Database", "before_relaxation": {"space_group": "Fd-3m", "origin_choice": 2, "cell": {"a": 11.152}, "sites": [["Sb", "32e", 0.2397, 0.2397, 0.2397], ["O", "48f", 0.3113, 0.125, 0.125]]}}, "measured": ["Measured at an unlisted temperature: a = 11.152 Å (Svensson, Acta Crystallographica B, 1975; COD 9007609). The relaxed volume is 11.8% larger. In the measured cell, the relaxed fractional coordinates put every atom within 0.07 Å of its measured place."], "notes_on_the_results": {"notes": ["Relaxed Sb₂O₃: space group Fd-3m, 20 atoms in the primitive cell, 19.37 Å³ per atom, 5.00 g/cm³", "Neighbours: Sb has 3 O at 2.01 Å [SbO₃ trigonal pyramid]. O has 2 Sb at 2.01 Å (131° apart). The shortest Sb–Sb distance is 3.65 Å.", "The strongest bonds, judged by their lengths, form separate Sb₄O₆ groups, and the shortest contact between those is Sb–O at 3.06 Å.", "Formation energy: −1.276 eV per atom, from rhombohedral Sb (space group R-3m) and O₂ molecules.", "Magnetism: no moments survive from a start with parallel spins.", "Band gap (PBE): 3.45 eV, indirect, from a point near k = (0.93, 0.27, 0.27) to Γ. The least direct gap is 3.59 eV, at a point near k = (0.31, 0, 0). Here k is in the reciprocal axes of the conventional cell."]}, "run_times": {"this_calculation": ["PBE single point (20 atoms, 3×3×3 k-mesh, spin-polarised): 6 s on 4 vCPUs (AMD EPYC).", "PBE relaxation (20 atoms, 3×3×3 k-mesh, 8 steps): 8 s on 4 vCPUs (AMD EPYC).", "PBE relaxation (20 atoms, 5×5×5 k-mesh, 2 steps): 14 s on 16 vCPUs (AMD EPYC).", "PBE single point with band energies, 2 runs (20 atoms, 3×3×3 k-mesh, bands at 22 k-points): 6 s each on 4 vCPUs (AMD EPYC).", "Together these used 5.5 vCPU-minutes."]}}